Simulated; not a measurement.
{"material": "amorphous Si₆₂Ca₃₈ oxynitride with 18% N", "nominal_atomic_percent": {"Ca": 15.28, "N": 10.76, "O": 49.02, "Si": 24.94}, "how_its_cells_were_made": "The learned potential PET-MAD-S 1.6 cooled 6 melts of about 99 atoms (starting temperature 3600 to 4100 K) at 80 to 90 K/ps, with its pressure corrected to DFT's, to 45% of their starting temperature, and then to 300 K in a few ps. VASP, in r²SCAN+rVV10 without spin, then relaxed each glass's atoms and volume at 0 K. Springs kept the hot anions from pairing. So fast a quench leaves more disorder than a real glass has, and the composition may really crystallise or unmix.", "cell": "Number 2 of 6. One cell's values scatter about the glass's.", "atoms_in_the_cell": {"Ca": 16, "N": 12, "O": 50, "Si": 26}, "structure": {"method": "A learned potential's quench, last relaxed in r²SCAN+rVV10 by our DFT code.", "cubic_cell_side_angstrom": 11.198, "positions_angstrom": {"Ca": [[0.58, 10.62, 5.13], [1.49, 9.57, 8.44], [5.16, 4.23, 7.87], [9.45, 3.82, 3.46], [1.25, 5.87, 1.81], [10.34, 0.88, 9.66], [2.3, 2.6, 9.81], [9.66, 9.14, 10.95], [1.82, 4.88, 6.58], [6.03, 9.84, 4.3], [8.05, 3.28, 11.05], [3.85, 8.35, 0.22], [6.76, 6.53, 10.74], [5.56, 8.03, 8.29], [8.51, 0.52, 2.18], [3.24, 1.42, 6.43]], "N": [[8.56, 7.79, 1.35], [6.77, 1.62, 7.96], [9.33, 2.05, 6.32], [7.31, 0.29, 5.4], [7.6, 10.23, 7.92], [4.97, 5.97, 4.63], [9.37, 5.55, 7.7], [9.05, 2.99, 8.93], [0.39, 3.33, 4.83], [3.6, 4.19, 11.08], [5.02, 8.51, 6.0], [2.63, 6.87, 5.77]], "O": [[7.11, 9.9, 2.35], [0.4, 2.43, 10.96], [1.01, 8.24, 4.07], [0.04, 6.5, 6.06], [0.88, 1.26, 6.49], [11.05, 4.81, 9.7], [7.7, 6.14, 5.54], [5.6, 2.08, 10.7], [0.67, 8.86, 6.53], [2.23, 7.88, 1.77], [9.59, 2.58, 1.45], [7.18, 4.97, 3.33], [7.09, 8.71, 9.99], [9.78, 0.57, 4.04], [7.38, 3.93, 6.88], [3.78, 3.76, 5.96], [2.01, 10.35, 3.06], [11.13, 10.73, 0.19], [2.85, 10.47, 5.87], [2.66, 4.45, 3.72], [6.15, 4.4, 9.99], [2.47, 0.47, 0.85], [10.71, 6.93, 0.08], [8.58, 5.33, 0.23], [10.24, 5.67, 2.34], [3.68, 9.3, 8.16], [6.61, 6.13, 7.95], [3.73, 8.43, 3.78], [9.7, 10.54, 6.24], [0.14, 7.18, 8.67], [9.22, 8.1, 7.16], [5.71, 11.0, 9.61], [0.35, 1.09, 2.19], [7.48, 2.42, 2.94], [5.8, 7.79, 1.21], [4.36, 6.69, 9.93], [1.5, 0.46, 9.5], [0.85, 3.55, 2.16], [2.09, 9.39, 10.62], [0.09, 3.55, 7.5], [2.93, 4.81, 8.57], [4.17, 1.96, 8.53], [6.88, 7.67, 3.6], [10.2, 9.93, 8.78], [6.0, 3.86, 1.29], [2.42, 1.77, 3.43], [1.86, 6.2, 10.59], [8.27, 11.09, 10.59], [5.09, 3.4, 3.73], [5.11, 11.07, 6.77]], "Si": [[7.21, 10.28, 9.65], [8.15, 2.6, 7.55], [9.41, 6.37, 1.14], [4.14, 4.44, 4.53], [1.48, 10.84, 10.92], [1.18, 7.65, 5.62], [4.07, 7.43, 5.12], [5.52, 1.38, 9.21], [9.2, 9.7, 7.54], [11.06, 2.47, 6.21], [6.66, 6.22, 4.28], [3.29, 5.47, 10.02], [0.34, 6.3, 10.04], [11.17, 2.41, 1.27], [5.19, 3.67, 11.07], [4.05, 9.75, 6.68], [10.31, 6.94, 7.36], [6.42, 3.57, 2.83], [1.88, 0.61, 2.35], [10.12, 4.2, 8.51], [8.94, 0.59, 5.4], [6.72, 0.17, 6.95], [7.11, 8.3, 2.01], [2.27, 8.7, 3.11], [7.77, 5.53, 7.05], [1.54, 3.2, 3.64]]}}, "density": {"method": "The volume that VASP's r²SCAN+rVV10 gave after the learned potential's quench.", "known_error": "It was 4% from the measured density (root mean square) in 45 oxide glasses and dense films.", "g_per_cm3": 2.77}, "thermal_conductivity": {"method": "Calculated by the harmonic theory of Allen and Feldman, in r²SCAN+rVV10 without spin, by our plane-wave PAW DFT code. That relaxed the cell's atoms again at its volume, to 0.003 eV/Å, and found its force constants by perturbation theory, at 500 eV and Γ. They were interpolated to 4×4×4 wavevectors, with the long-ranged forces of the Born charges. A mode's diffusivity sums its couplings to the others by the heat flux, and we gave that sum's delta function a Gaussian's standard deviation of 1.3 meV, which is four spacings of the lower half of the modes. The modes have Bose–Einstein statistics, and the structure is frozen at every temperature. Anharmonicity, the long free paths of sound waves, any electrons' heat and a film's interfaces are left out.", "known_error": "It usually reads low, and it failed its check on films. For about 55 bulk oxide glasses at room temperature, it gave a median 0.8 of the measured value, and 0.65 to 1.1 for eight in ten. About a quarter of those were measured as diffusivities, which we multiplied by our own heat capacities. For 19 oxide and nitride films the median was 0.8 too, but that range was 0.5 to 1.6, and it predicted the changes between one laboratory's films no better than assuming none. In–Zn and In–Ga–Zn oxides read 0.45 to 0.75, and no oxide of Hf or Zr could be checked. Other temperatures are nearly unchecked, and the cold values can be much lower still, as Si₃N₄'s was at 100 K.", "at_300_k_w_per_m_k": 0.887, "along_x_y_and_z_at_300_k_w_per_m_k": [0.9, 0.897, 0.865], "by_temperature_w_per_m_k": {"100 K": 0.461, "150 K": 0.636, "200 K": 0.751, "250 K": 0.83, "300 K": 0.887, "400 K": 0.964, "500 K": 1.01, "600 K": 1.04}}, "dielectric_response": {"method": "Perturbation theory in r²SCAN+rVV10 by our DFT code, on a shifted 2×2×2 mesh, with the ions' part from the harmonic modes at Γ. One soft mode can dominate that part in a cell.", "known_error": "These weren't themselves checked against measurements. In 356 oxide cells both constants were a median 2% above those of a method in VASP, whose static constant erred by about 25% against measured oxides. That one was 1.6 to 1.8 times too high for five of nine films with much La or Zr, and only 0.4 to 0.6 of the four highest measured constants, those of Nb₂O₅, SrTa₂O₆, LaLuO₃ and a bismuth borate.", "electronic_dielectric_constant": 2.83, "static_dielectric_constant": 10.4, "mean_born_charges_e": {"Ca": 2.38, "N": -2.15, "O": -1.84, "Si": 3.06}}, "run_times": ["r²SCAN+rVV10 relaxation, perturbation theory with a field and Allen–Feldman sums in our DFT code (104 atoms): 664 s on 16 vCPUs (Intel Xeon)."]}